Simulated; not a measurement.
{"formula": "Ca3Ag2Zn", "space_group": "P4/mmm", "property": "Bader charges", "method": {"name": "r²SCAN, with Bader's analysis of the density", "program": "our DFT code", "known_error": "In our tests on over 100 crystals, our DFT code's and VASP's mean charges of an element differed by 0.01 e in the median, and by about 0.3 e at most, in perchlorates, where our DFT code's match a calculation with all the electrons."}, "notes": ["A Bader charge is not an oxidation state: in a salt it's usually smaller, and in an alloy it also counts how the atoms share the space.", "Our own script averages the atoms' charges, and gives any maximum of the density on a bond between two like atoms of a non-metal or metalloid to those atoms.", "Electrons between the atoms, as in an electride, count as an atom's unless the density has a maximum there."], "values": {"mean_charges_e": {"Ca": 1.32, "Ag": -1.33, "Zn": -1.29}, "mean_basin_volumes_Å3": {"Ca": 15.2, "Ag": 35.0, "Zn": 33.1}}, "structure": {"cell": {"a": 3.669, "c": 11.05}, "sites": [["Ca", "1a", 0, 0, 0], ["Ca", "2g", 0, 0, 0.3366], ["Ag", "2h", 0.5, 0.5, 0.1681], ["Zn", "1d", 0.5, 0.5, 0.5]], "relaxed_in": "r²SCAN", "starting_structure": "a calculated one from the Alexandria database"}, "ground_state": {"method": "r²SCAN", "program": "our DFT code", "energy_above_hull_meV_per_atom": 37, "magnetic_order": "none"}, "run_times": {"this_property": ["Our DFT code, r²SCAN single point with Bader charges (6 atoms, 588 k-points): 15 s on 4 vCPUs (AMD EPYC)."]}}